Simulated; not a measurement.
{"formula": "Sc2PTe", "space_group": "R3m", "property": "orbital make-up of the electronic states", "method": {"name": "r²SCAN, with Löwdin's projections of the states", "program": "our DFT code", "known_error": "In our tests on 61 crystals, our DFT code and VASP agreed within 0.05 eV on a centre and 1 point on a share nine times in ten, but another choice of orbitals often changes a share by 10 to 60% of itself, and typically moves a centre by 0.1 eV, or by 0.3 for an early metal's d and 0.7 for a metal's p."}, "notes": ["Our DFT code projects the states on free atoms' orbitals, made orthogonal by Löwdin's method, and our own script averages over energy, so counts and shares are approximate.", "A shell's centre is the mean energy of the middle 80% of its filled states, over all its element's atoms, and its marks are the means around their 10% and 90% points. Its count includes its share of the bonds, so a formally empty shell has one too.", "Energies are from the Fermi level, and states are counted down to −17 eV. A shell may have gaps between its marks, so its centre is a mean and needn't be a level. Weight in a distant band can pull a mark far out, and the centre too.", "Densities of states are of both spins, and are converged to about 5%, except beside narrow peaks and in dips. Those at the Fermi level are averaged over about 0.1 eV, so beside a steep edge they take in its tail.", "The rest of the states lies in shells that aren't named, such as most elements' outer s, or in no orbital, as between the atoms. Most metals' empty p shells aren't projected on, so their neighbours' counts and shares take in part of that weight.", "The d shell of Sc is wide enough to take in part of the neighbours' states, so its weight in the filled states and at the Fermi level can be too high.", "These states are calculated without spin–orbit coupling, which would split Te 5p."], "caution": "The crystal's structure or ground state is in some doubt; see the notes after the results.", "structure": {"cell": {"a": 3.862, "c": 20.388}, "sites": [["Sc", "3a", 0, 0, 0], ["Sc", "3a", 0, 0, 0.1958], ["P", "3a", 0, 0, 0.5955], ["Te", "3a", 0, 0, 0.7653]], "relaxed_in": "r²SCAN", "starting_structure": "a calculated one from the Alexandria database"}, "values": {"filled_shells": {"Sc 3d": {"electrons_per_atom": 1.9, "centre_eV": -2.64, "lower_mark_eV": null, "upper_mark_eV": -0.2}, "P 3p": {"electrons_per_atom": 4.1, "centre_eV": -3.35, "lower_mark_eV": -4.9, "upper_mark_eV": -2.2}, "Te 5s": {"electrons_per_atom": 1.7, "centre_eV": -11.97, "lower_mark_eV": -12.7, "upper_mark_eV": -10.3}, "Te 5p": {"electrons_per_atom": 4.6, "centre_eV": -3.55, "lower_mark_eV": -5.3, "upper_mark_eV": -1.8}}, "states_at_the_fermi_level_per_eV_per_atom": 0.53, "mean_states_per_eV_per_atom_in_ranges_from_the_fermi_level": {"−1.5 to 0 eV": 0.22, "−0.3 to 0 eV": 0.5, "0 to 0.3 eV": 0.51, "0 to 1.5 eV": 0.57}, "shares_at_the_fermi_level_percent": {"Sc 3d": 86, "Te 5p": 2, "P 3p": 2, "the rest": 9}, "states_at_the_fermi_level_per_eV_per_atom_of_its_element": {"Sc 3d": 0.92, "P 3p": 0.046, "Te 5s": 0.004, "Te 5p": 0.048}}, "ground_state": {"method": "r²SCAN", "program": "our DFT code", "energy_above_hull_meV_per_atom": 78, "magnetic_order": "none"}, "notes_on_the_results": {"notes": ["Part of Sc 3d lies far down, among the s bands, which pull its lower mark down to −7.4 eV, so that isn't given as a value.", "Within 1.5 eV of the Fermi level the density of states, per eV and atom and averaged over about 0.1 eV, is highest (1.39) at the upper end of that range. Within 1.5 eV of the Fermi level it is lowest (0.029) at −0.90 eV.", "The remaining notes are on the crystal's structure and ground state.", "The crystal lies 78 meV per atom above another structure of this formula, one built by analogy with a form of Sc₂CTe, in space group P6_3/mmc."]}, "run_times": {"this_property": ["Our DFT code, r²SCAN single point with density of states (4 atoms, 11×11×11 k-mesh, 20×20×20 k-mesh for the density of states): 21 s on 16 vCPUs (Intel Xeon)."]}}